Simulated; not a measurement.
{"material": "rutile TiO₂ with 1 Mg for Ti and 2 F for O in 8 formula units, in the lowest arrangement found, stress-free", "wanted": "its permittivity, soft modes and gap, as a capacitor's dielectric", "series": ["rutile TiO₂ with 1 Mg for Ti in 8 formula units, made neutral, in the lowest arrangement found, stress-free: what makes it neutral changes", "rutile TiO₂ with n times 1 Mg for Ti and 2 F for O, in the lowest arrangement found, stress-free: the share changes", "rutile TiO₂ with 1 M for Ti and 2 F for O in 8 formula units, in the lowest arrangement found, stress-free: M changes"], "method": "Plane-wave PAW DFT in VASP 6.6.1 (a patched build, r10), at 0 K and without spin, in a neutral periodic cell, Ti₇MgO₁₄F₂. It has a cutoff of 600 eV, mostly the GW potentials, a correction for Pulay stress, and 16 k-points, moved a quarter of a step off Γ. The learned potential PET-MAD relaxed all 29 distinct arrangements of the added and missing atoms. It then searched for distortions from 203 shaken starts, and PBEsol relaxed its lowest 5 minima and went on from the lowest. The arrangements had two searches, of which the second and longer favoured symmetric ones, and replaced the first only if PBEsol put it 3 meV per formula unit lower. Each functional relaxed the atoms and the lattice itself, and went on downhill wherever a vibration at Γ was unstable, alone or with a strain, whose stiffness was taken from the learned potential. So only distortions with this cell's period were tried. Force constants are by central differences: along all 69 directions in PBEsol, and along the soft and polar ones (10 in r²SCAN+rVV10 and 11 in the LDA) in the others, with PBEsol's between the rest. Optical permittivities and Born charges are by perturbation theory, which VASP doesn't have for meta-GGAs. So each permittivity that is labelled r²SCAN+rVV10 has that functional's structure and forces, but PBEsol's optical part and Born charges on that structure. For fields of 1 MV/cm, the atoms are relaxed at fixed strain under the field's forces on their zero-field Born charges, with the symmetry that the field leaves. Gaps are on a finer mesh through Γ. A hybrid's is for the r²SCAN+rVV10 structure, as PBEsol's gap there plus the hybrid's change from it on a coarse mesh. The dielectric-dependent hybrid is PBE0 with its share of exact exchange set to 1 over PBEsol's mean optical permittivity there.", "definitions": "Permittivities are relative and at fixed strain, for one domain with classical ions at 0 K, and have no part from moving walls, hopping defects or carriers. a, b and c are the conventional axes of the ideal rutile structure, as this cell deforms them. Where it shears them, values along a, b and c are along the three perpendicular directions that lie nearest to them. A mean is a third of the trace. A numerical range is for every force constant being 0.1 eV/Å² stiffer or softer, and a permittivity is given as over a value where a direction that carries a dipole is too flat to resolve. The permittivity between two fields is the change in electric displacement over the change in field, each applied to the relaxed cell. An axis's soft mode is the lowest transverse vibration that gives at least a tenth of the ions' permittivity along it, or else the one that gives most. Where several give about a tenth, a slight change in the forces can change which that is. A negative frequency is an imaginary one. A polar distortion is one that allows a polarisation which the ions on their ideal sites wouldn't, and may be only a dopant's off-centring. Shifts are from the nearest ideal sites, less the anions' mean shift. Their polarisation has no part from the electrons, and includes that of the atoms that move around a dopant or vacancy, which isn't ferroelectricity. Space groups hold within 0.012 Å, and coordinations are Hoppe's effective ones. A cell's framework is the bonds of the cations on Ti's sites, up to 1.3 times each one's mean length. The cell counts as its phase while it keeps most of the ideal framework's bonds, gains few others, and keeps roughly its shape, so it may be tilted, distorted, or rebuilt around a dopant.", "known_errors": ["Against measurements, where the first method is judged by marks that were set beforehand. In these checks alone, a cell with any polar distortion counts as having a 1/ε of 0, since none of the measured crystals is ferroelectric.", "1/ε of rutile, anatase, SnO₂ and GeO₂ at room temperature, in r²SCAN+rVV10, PBEsol and the LDA: 7 values are off by a mean 27%, 31% and 21%, or with signs −23%, −31% and −19% (mark 20%). That misses.", "1/ε of rutile, titanates and BaZrO₃ under 50 K, in r²SCAN+rVV10, PBEsol and the LDA: 6 values are off by a mean 32%, 49% and 31%, or with signs −27%, −49% and −2.7% (mark 20%). That misses.", "1/ε between undoped oxides or their axes, in r²SCAN+rVV10, PBEsol and the LDA: 20 changes are off by 23%, 24% and 26% of their mean size (mark 50%); the sign is right in 20, 20 and 20 of 20 (mark 80%). That passes. Scored again afterwards, with each polar cell's own permittivity: 20 changes are off by 24%, 26% and 26% of their mean size; the sign is right in 20, 19 and 20 of 20.", "1/ε with doping or alloying, in rutile, perovskites and MgO, where Al in rutile has only a sign, in r²SCAN+rVV10, PBEsol and the LDA: 7 changes are off by 132%, 122% and 136% of their mean size (mark 50%); the sign is right in 8, 5 and 7 of 10 (mark 80%). That misses. Scored again afterwards, with each polar cell's own permittivity: 7 changes are off by 62%, 72% and 63% of their mean size; the sign is right in 8, 6 and 7 of 10.", "SrTiO₃'s permittivity between ±1 MV/cm at room temperature, from a fit that is probably extrapolated, and which of two directions in rutile a field lowers more, in r²SCAN+rVV10, PBEsol and the LDA: 1 value is off by 39%, 54% and 17%, or with signs 39%, 54% and 17% (mark 30%); the sign is right in 1, 1 and 1 of 1 (mark 100%). That misses.", "Undoped oxides' soft modes at room temperature, in r²SCAN+rVV10, PBEsol and the LDA: 11 values are off by a mean 17%, 27% and 15%, or with signs −14%, −27% and −9% (mark 15%). That misses.", "Undoped oxides' lattice constants at room temperature, in r²SCAN+rVV10, PBEsol and the LDA: 12 values are off by a mean 0.2%, 0.3% and 1.2%, or with signs −0.2%, −0.3% and −1.2% (mark 0.5%). That passes.", "Undoped oxides' optical permittivity, which for the first method is PBEsol's on its structure, in r²SCAN+rVV10, PBEsol and the LDA: 7 values are off by a mean 15%, 16% and 15%, or with signs 15%, 16% and 15% (mark 10%). That misses.", "Undoped oxides' gaps, mostly optical ones, in HSE06, the dielectric-dependent hybrid, r²SCAN+rVV10, PBEsol and the LDA: 18 values are off by a mean 8%, 6%, 29%, 42% and 40%, or with signs −2.6%, 3.0%, −29%, −42% and −40% (mark 10%); 11 changes are off by 38%, 20%, 38%, 48% and 43% of their mean size (mark 50%); the sign is right in 10, 11, 10, 9 and 10 of 11 (mark 80%). That passes.", "Undoped rutile TiO₂ is much too soft here. Its permittivity in r²SCAN+rVV10 is about 270 along a and 440 along c, against a measured 90 and 167 at room temperature, and 115 and 251 at 4 K (Samara and Peercy). So it probably turns polar too readily with strain or dopants. In PBEsol even the stress-free crystal distorts, by its vibration at (½, ½, ¼), which the real one doesn't.", "A ferroelectric cell's permittivity is that of one frozen domain. So a dopant or strain that makes it more polar can lower it here, and yet raise it at room temperature, by bringing the Curie point nearer. No such permittivity has a check against measurements.", "A finer k-mesh moved a soft mode's force constant by up to 0.1 eV/Å² in rutile, anatase and SrTiO₃, which is about 3% of a permittivity of 100, and 30% of one of 1,000. Equivalent axes can differ by as much. Four cases were repeated whole on finer meshes, which moved their gaps by under 1%.", "In the first 63 repeats in Quantum ESPRESSO, with other potentials, PBEsol's 1/ε differed by a median 3%. Soft crystals differed more: KTaO₃'s permittivity was about 330 here and 2,500 there, and BaO's 109 and 75.", "A doped cell is one arrangement, and not an average over them. So the arrangement, and the cell's shape, can decide the sign of a change, and of a trend with the share.", "The learned potential slightly favours polar forms. Of the first 135 cells that were searched again from another seed, two ended lower, by 1 and 4 meV per formula unit. "], "doubts": ["Some of these results are doubtful; see the notes after them."], "mean_static_permittivity": {"r²SCAN+rVV10": 112, "LDA": 92.0}, "principal_static_permittivities": {"r²SCAN+rVV10": [42.5, 100, 193], "LDA": [42.5, 93.1, 141]}, "its_share_of_the_ions'_permittivity": {"r²SCAN+rVV10": [0.61, 0.61, 0.11], "LDA": [0.49, 0.49, 0.25]}, "gap_eV": {"r²SCAN+rVV10": 2.52, "LDA": 2.14, "HSE06": 3.74, "dielectric-dependent hybrid": 3.62}, "dielectric-dependent_hybrid's_share_of_exact_exchange": 0.158, "space_group": {"r²SCAN+rVV10": "C2/m", "PBEsol": "C2/m", "LDA": "C2/m"}, "a_b_c_A": {"r²SCAN+rVV10": [4.613, 4.613, 2.959], "LDA": [4.576, 4.576, 2.93]}, "angles_deg": {"r²SCAN+rVV10": [89.9, 89.9, 88.7], "LDA": [89.9, 89.9, 88.8]}, "volume_per_formula_unit_A3": {"r²SCAN+rVV10": 31.47, "LDA": 30.67}, "what_explains_them_in_r²SCAN+rVV10": {"by_element": {"Ti": {"mean_bond_A": 1.94, "shortest_bond_A": 1.817, "coordination": 5.7, "largest_shift_A": 0.18}, "Mg": {"mean_bond_A": 2.014, "shortest_bond_A": 1.996, "coordination": 6.0, "largest_shift_A": 0.0}, "O": {"largest_shift_A": 0.08}, "F": {"largest_shift_A": 0.06}}, "framework's_bonds": {"ideal": 48, "lost": 0, "new": 0}, "valence_edge": {"over_the_mean_potential_at_the_oxygen_cores_eV": 122.56, "elements'_shares": {"O": 0.94}}, "conduction_edge": {"over_the_mean_potential_at_the_oxygen_cores_eV": 125.08, "elements'_shares": {"Ti": 0.93, "O": 0.06}}}, "changes": {"from": "rutile TiO₂, stress-free", "1000 over the mean static permittivity": {"r²SCAN+rVV10": 5.8, "LDA": 6.8, "methods_agree_on_the_sign": "yes"}, "the gap, in eV": {"r²SCAN+rVV10": 0.31, "LDA": 0.3, "HSE06": 0.34, "dielectric-dependent hybrid": 0.62, "methods_agree_on_the_sign": "yes"}}, "r²SCAN+rVV10_structure": {"cell_A": [[4.664, 4.664, 0.01], [4.561, -4.561, 0.0], [-4.619, -0.058, -5.923]], "fractional_positions": {"Ti": "0.3750 0.8750 0.7500; 0.1148 0.6315 0.2630; 0.2207 0.2481 0.4962; 0.6352 0.1185 0.2370; 0.0128 0.9952 0.9905; 0.7372 0.7548 0.5095; 0.5293 0.5019 0.0038", "Mg": "0.8750 0.3750 0.7500", "O": "0.3750 0.1807 0.7500; 0.3750 0.5693 0.7500; 0.0549 0.7502 0.5004; 0.4430 0.7514 0.5029; 0.1295 0.3224 0.2501; 0.1295 0.9277 0.2501; 0.8750 0.0656 0.7500; 0.8750 0.6844 0.7500; 0.9408 0.2435 0.4870; 0.6205 0.4276 0.2499; 0.3070 0.9986 0.9971; 0.6951 0.9998 0.9996; 0.6205 0.8223 0.2499; 0.8092 0.5065 0.0130", "F": "0.2045 0.5039 0.0079; 0.5455 0.2461 0.4921"}}, "notes_on_the_results": {"doubts": ["In PBEsol a vibration that carries a dipole is so soft that the static permittivity along b (the most polarisable axis in PBEsol) is uncertain by more than 20%.", "The functionals differ more than twofold on the static permittivity along b (the most polarisable axis in PBEsol)."]}, "run_times": ["a search with the learned potential PET-MAD, 3 runs (24 atoms): 92 to 133 s each on 16 vCPUs (AMD EPYC).", "a search with the learned potential PET-MAD, 3 runs (24 atoms): 113 to 156 s each on 32 vCPUs (AMD EPYC, Intel Xeon).", "PBEsol relaxation in VASP, 20 runs (24 atoms): 42 to 536 s each on 16 vCPUs (AMD EPYC, Intel Xeon).", "PBEsol forces on displaced atoms in VASP, 8 runs (24 atoms): 615 to 1,347 s each on 16 vCPUs (AMD EPYC, Intel Xeon).", "r²SCAN+rVV10 relaxation in VASP, 3 runs (24 atoms): 354 to 1,199 s each on 16 vCPUs (AMD EPYC).", "PBEsol permittivity and Born charges by perturbation theory in VASP, 3 runs (24 atoms): 513 to 1,495 s each on 16 vCPUs (AMD EPYC).", "r²SCAN+rVV10 forces on displaced atoms in VASP, 8 runs (24 atoms): 445 to 1,701 s each on 16 vCPUs (AMD EPYC, Intel Xeon).", "r²SCAN+rVV10 relaxation under constant forces in VASP, 2 runs (24 atoms): 863 to 1,282 s each on 16 vCPUs (AMD EPYC).", "r²SCAN+rVV10 levels on a fine mesh in VASP (24 atoms): 520 s on 16 vCPUs (AMD EPYC).", "PBEsol relaxation under constant forces in VASP (24 atoms): 526 s on 16 vCPUs (AMD EPYC).", "PBEsol levels on a fine mesh in VASP, 4 runs (24 atoms): 149 to 346 s each on 16 vCPUs (AMD EPYC).", "LDA relaxation in VASP, 3 runs (24 atoms): 74 to 305 s each on 16 vCPUs (AMD EPYC).", "LDA forces on displaced atoms in VASP, 4 runs (24 atoms): 111 to 913 s each on 16 vCPUs (AMD EPYC).", "LDA permittivity and Born charges by perturbation theory in VASP (24 atoms): 1,167 s on 16 vCPUs (AMD EPYC).", "LDA relaxation under constant forces in VASP (24 atoms): 443 s on 16 vCPUs (AMD EPYC).", "LDA levels on a fine mesh in VASP (24 atoms): 258 s on 16 vCPUs (AMD EPYC).", "HSE06 single point in VASP, 3 runs (24 atoms): 550 to 690 s each on 32 vCPUs (AMD EPYC, Intel Xeon).", "dielectric-dependent hybrid single point in VASP (24 atoms): 416 s on 32 vCPUs (Intel Xeon)."]}